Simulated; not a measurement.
{"formula": "MgCrV(PO4)2F2", "space_group": "P-1", "property": "relaxed structure and formation energy", "method": {"name": "r²SCAN+U (U = 1 eV on Cr and 1 eV on V)", "program": "dft", "known_error": "On oxides and halides with a U in our tests, it missed measured formation enthalpies by 0.03 eV per atom and volumes by 1% on average. Its competing phases and elements may have used one too. Put on one zero, their energies agreed within 0.13 meV per atom in nine of ten, but about one magnetic run in fifty ended in another state."}, "notes": ["A learned potential took the relaxation's first steps, and DFT finished it. No distortion of lower symmetry was looked for, except any that an order of spins or orbitals brings, so the crystal may be unstable against one.", "The hull is built from a list of measured and predicted phases of these elements, in the same method. Most of those were relaxed by a learned potential and then loosely by DFT, which in a few left the potential's cell as it was.", "The energies of the metals with a U, and of O₂, F₂ and Cl₂, each have a shift that is fitted to measured formation enthalpies.", "In our tests on fluorides of Cr and Co, the method favoured the metal's higher valence by about 0.2 eV per metal atom, which bears on the energy above the hull.", "A label such as O1 counts that element's sites, in the structure's order.", "The relaxed crystal is itself among the listed phases, one from the Materials Project.", "Its gap is called direct or indirect in the zone of the magnetic cell, which is twice as large as the crystal's primitive cell and folds its bands.", "In our tests on oxides, the gap in r²SCAN with a U missed measured ones by 0.5 eV on average, and was about as often too wide as too narrow.", "r²SCAN+U can choose the wrong magnetic order, or give one to a crystal that really has none."], "caution": "Some of these results are doubtful; see the notes after them.", "structure": {"cell": {"a": 5.087, "b": 5.384, "c": 7.277, "alpha": 110.87, "beta": 108.65, "gamma": 91.8}, "sites": [["Mg", "1a", 0, 0, 0], ["Cr", "1c", 0, 0.5, 0], ["V", "1f", 0.5, 0, 0.5], ["P", "2i", 0.3834, 0.6038, 0.7453], ["O", "2i", 0.1791, 0.6812, 0.8688], ["O", "2i", 0.3095, 0.3103, 0.0897], ["O", "2i", 0.3231, 0.3014, 0.6261], ["O", "2i", 0.3466, 0.769, 0.6112], ["F", "2i", 0.1443, 0.8538, 0.2311]], "relaxed_in": "r²SCAN+U (U = 1 eV on Cr and 1 eV on V)", "before_relaxation": {"source": "a calculated one from the Materials Project", "space_group": "P-1", "cell": {"a": 5.148, "b": 5.464, "c": 7.394, "alpha": 110.88, "beta": 108.11, "gamma": 91.84}, "sites": [["Mg", "1a", 0, 0, 0], ["Cr", "1c", 0, 0.5, 0], ["V", "1f", 0.5, 0, 0.5], ["P", "2i", 0.3879, 0.6048, 0.7473], ["O", "2i", 0.1849, 0.6832, 0.8713], ["O", "2i", 0.307, 0.3093, 0.0916], ["O", "2i", 0.3281, 0.3042, 0.6316], ["O", "2i", 0.3506, 0.7674, 0.6135], ["F", "2i", 0.1434, 0.8557, 0.2312]]}}, "values": {"formation_energy_eV_per_atom": -2.748, "energy_above_hull_meV_per_atom": 39, "band_gap_eV": 1.69, "gap_is_direct": true, "least_direct_gap_eV": 1.69, "density_g_per_cm3": 3.39, "volume_Å3_per_atom": 11.6, "magnetic_order": "antiferromagnetic", "kind_of_order_is_decided_in_this_method": true, "net_moment_μB_per_formula_unit": 0.0, "dimensions_of_bonding": 3, "is_polar": false, "nearest_neighbours_Å": {"P–O": 1.51, "Cr–F": 1.96, "V–O": 1.96, "Mg–O": 2.02}, "neighbours": {"Mg": "4 O (2 at 2.02 and 2 at 2.04 Å) and 2 F at 2.04 Å [MgO₄F₂ octahedron, angles 77 to 103°]", "Cr": "2 F at 1.96 Å and 4 O (2 at 1.96 and 2 at 1.97 Å) [CrF₂O₄ octahedron, angles 80 to 100°]", "V": "4 O (2 at 1.96 and 2 at 1.97 Å) and 2 F at 2.07 Å [VO₄F₂ octahedron]", "P": "4 O (2 at 1.51, 1 at 1.56 and 1 at 1.57 Å)", "O1 and O2": "1 P at 1.56 to 1.57 Å, 1 Cr at 1.96 to 1.97 Å and 1 Mg at 2.02 to 2.04 Å", "O3 and O4": "1 P at 1.51 Å and 1 V at 1.96 to 1.97 Å (P–O–V 141 to 152°)", "F": "1 Cr at 1.96 Å, 1 Mg at 2.04 Å and 1 V at 2.07 Å"}, "shortest_distances_of_other_pairs_Å": {"Mg–Cr": 2.69, "Cr–V": 3.69, "Mg–V": 3.71}, "lowest_mixture_of_other_formulas": [{"formula": "CrPO4", "space_group": "Imma", "share_of_atoms": 0.4, "formation_energy_eV_per_atom": -2.47, "structure_is_from": "the Materials Project"}, {"formula": "VPO4", "space_group": "Cmcm", "share_of_atoms": 0.4, "formation_energy_eV_per_atom": -2.574, "structure_is_from": "the Materials Project"}, {"formula": "MgF2", "space_group": "P4_2/mnm", "share_of_atoms": 0.2, "formation_energy_eV_per_atom": -3.849, "structure_is_from": "the Materials Project"}], "energy_above_that_mixture_meV_per_atom": 39}, "notes_on_the_results": {"notes": ["Through its 4 O and 2 F, Mg shares faces with 2 Cr, and corners with 2 V and 4 P. Through its 4 O and 2 F, Cr shares faces with 2 Mg, and corners with 2 V and 4 P. Through its 4 O and 2 F, V shares corners with 2 Mg, 2 Cr and 4 P. Through its 4 O, P shares corners with 2 Mg, 2 Cr and 2 V.", "The formation energy is relative to hcp Mg, Cr's fitted energy, V's fitted energy, black P (measured enthalpies usually start from red P or else from white P, which lies higher), O₂'s fitted energy and F₂'s fitted energy.", "Another structure of this formula, one from the Materials Project in space group P1, lies 3 meV per atom above the crystal, which counts as a tie, and has nearly the same volume.", "Occupations of the d shells' natural orbitals, out of 1 for each spin, with U = 1 eV on Cr and 1 eV on V: Cr, majority 0.99, 0.98 × 2, 0.31, 0.25 and minority 0.24, 0.19, 0.09, 0.08, 0.07; V, majority 0.99, 0.98, 0.26, 0.16, 0.14 and minority 0.21, 0.14, 0.11, 0.06 × 2.", "The electrons with a U may settle in several states, and this is the lowest that a search found in this cell."]}, "run_times": {"relaxation_and_ground_state": ["The learned potential PET-OMat, first guess at the structure, which DFT may not use (15 atoms): 11 s on 4 vCPUs (AMD EPYC).", "r²SCAN+U single point, 3 runs (15 atoms): from 20 s (60 k-points, light settings) to 28 s (54 k-points, spin-polarised) on 4 vCPUs (AMD EPYC), summing to 70 s.", "r²SCAN+U single point, 25 runs (spin-polarised): from 7 s (15 atoms, 60 k-points, light settings) to 36 s (30 atoms, 120 k-points) on 16 vCPUs (AMD EPYC), summing to 6.1 min.", "r²SCAN+U search for the lowest filling of the orbitals, 2 runs (spin-polarised, light settings): 28 s (30 atoms, 8 k-points) and 2.0 min (15 atoms, 18 k-points) on 4 vCPUs (AMD EPYC).", "r²SCAN+U relaxation (15 atoms, 54 k-points, spin-polarised, 7 steps): 23 s on 16 vCPUs (AMD EPYC).", "r²SCAN+U single point with band energies, 2 runs (30 atoms, 120 k-points, spin-polarised): 59 s (bands at 53 k-points) and 65 s (bands at 116 k-points) on 16 vCPUs (AMD EPYC).", "Together these used 2.5 vCPU-hours."]}}